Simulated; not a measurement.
{"formula": "Tl3YPu2Te6", "space_group": "C2/m", "property": "electric field gradients and quadrupole couplings", "method": {"name": "r²SCAN+rVV10", "program": "dft", "known_error": "In our tests on 74 crystals, none a known magnet or with a U, 83 quadrupole couplings lay typically 10% from the measured ones, but small ones can be far off, and in four salts with nearly degenerate d orbitals Fe's Mössbauer splittings were mostly 1.6 to 3 times too large."}, "notes": ["The gradients are for atoms at rest. Vzz is the tensor's principal value of largest size. A site's number counts its element's sites in the structure's order.", "Spin–orbit coupling is left out, which can move the gradients at and beside Tl, Pu and Te. In our tests it moved some heavy elements' by next to nothing, and Bi's in Bi₂Se₃ by over half.", "We haven't compared a gradient at Tl1 and Tl2 with measurement, so the known error doesn't cover it.", "The gradients are those of the magnetic state, whose order, uneven filling of the orbitals or slight distortion can give a site a gradient or an asymmetry that the structure's symmetry forbids. Where it makes a site's atoms differ, the largest is given.", "The remaining notes are on the crystal's structure and ground state.", "A partly filled 5f shell has several states in r²SCAN, and a calculation can end in one that is up to 0.1 eV per atom above the lowest, with another gap and another ranking of the magnetic orders.", "With moments on an open 5f shell, the gap in r²SCAN+rVV10 was typically one to two thirds of HSE06's in our tests, both without spin–orbit coupling, which may narrow them.", "r²SCAN+rVV10 can choose the wrong magnetic order, or give one to a crystal that really has none."], "caution": "Some of these results are doubtful; see the notes after them.", "values": {"sites": {"Tl1": {"Vzz_1e21_V_per_m2": -3.23, "asymmetry": 0.83}, "Tl2": {"Vzz_1e21_V_per_m2": -2.69, "asymmetry": 0.03}, "Y": {"Vzz_1e21_V_per_m2": 0.3, "asymmetry": 0.54}, "Pu": {"Vzz_1e21_V_per_m2": null}, "Te1": {"Vzz_1e21_V_per_m2": 5.65, "asymmetry": 0.9, "Vzz_axis": "at 50° to its shortest bond (to Y)"}, "Te2": {"Vzz_1e21_V_per_m2": 5.2, "asymmetry": 0.46, "Vzz_axis": "at 52° to its shortest bond (to Y)"}}}, "structure": {"cell": {"a": 7.739, "b": 13.554, "c": 8.443, "beta": 108.15}, "sites": [["Tl", "2a", 0, 0, 0], ["Tl", "4g", 0, 0.3314, 0], ["Y", "2d", 0, 0.5, 0.5], ["Pu", "4h", 0, 0.1663, 0.5], ["Te", "4i", 0.2444, 0, 0.7189], ["Te", "8j", 0.2365, 0.3361, 0.7171]], "relaxed_in": "r²SCAN+rVV10", "starting_structure": "a calculated one from the Alexandria database"}, "ground_state": {"method": "r²SCAN+rVV10", "program": "dft", "energy_above_hull_meV_per_atom": 0, "magnetic_order": "antiferromagnetic"}, "notes_on_the_results": {"notes": ["In 10²¹ V/m², Vzz comes out as +8.43 (asymmetry 0.25) at Pu. That isn't given as a value, since the f shell may be partly filled, and this calculation can't be relied on for which of its orbitals are filled.", "By Löwdin's projections, Te1's p orbital along the axis of Vzz holds 1.45 electrons, and the two across it 1.50 each on average; Te2's p orbital along the axis of Vzz holds 1.45 electrons, and the two across it 1.50 each on average. These counts move charge from anions to cations, so they compare only between sites with like neighbours, and to about 0.03 electron. In our tests an imbalance of under 0.2 electron followed the gradient poorly.", "Where the asymmetry is near 1, Vzz's sign and axis say little.", "The remaining notes are on the crystal's structure and ground state.", "The ground state's moments on plutonium are the spins alone, without the orbital moments that spin–orbit coupling brings. The real moments on plutonium, and their order, may be quite different, or they may vanish.", "The ground state's band edges weren't searched for again with spin–orbit coupling, so its gap with that may be too wide."]}, "run_times": {"this_property": ["r²SCAN+rVV10 single point with electric field gradients (24 atoms, 72 k-points, spin-polarised): 2.9 min on 16 vCPUs (Intel Xeon).", "r²SCAN+rVV10 single point (24 atoms, 72 k-points, spin-polarised): 3.4 min on 16 vCPUs (Intel Xeon).", "Together these used 1.7 vCPU-hours."]}}